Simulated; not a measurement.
{"formula": "Sc5Ga2Te2", "space_group": "Cmce", "property": "electric field gradients and quadrupole couplings", "method": {"name": "r²SCAN", "program": "dft", "known_error": "In our tests on 74 crystals, none a known magnet or with a U, 83 quadrupole couplings lay typically 10% from the measured ones, but small ones can be far off, and in four salts with nearly degenerate d orbitals Fe's Mössbauer splittings were mostly 1.6 to 3 times too large."}, "notes": ["The gradients are for atoms at rest. Vzz is the tensor's principal value of largest size. A coupling is the size of eQVzz/h, for the isotope's tabulated quadrupole moment Q (Stone, IAEA, INDC(NDS)-0833, 2021). A site's number counts its element's sites in the structure's order.", "Spin–orbit coupling is left out, which can move the gradients at and beside Te. In our tests it moved some heavy elements' by next to nothing, and Bi's in Bi₂Se₃ by over half.", "The gradients are those of the magnetic state, whose order, uneven filling of the orbitals or slight distortion can give a site a gradient or an asymmetry that the structure's symmetry forbids. Where it makes a site's atoms differ, the largest is given. An NQR line leaves out the hyperfine field of that order, which would split it."], "caution": "Some of these results are doubtful; see the notes after them.", "values": {"sites": {"Sc1": {"Vzz_1e21_V_per_m2": 4.83, "asymmetry": 0.22, "isotope": "45Sc", "quadrupole_coupling_size_MHz": 25.7, "highest_NQR_line_MHz": 5.48}, "Sc2": {"Vzz_1e21_V_per_m2": 0.64, "asymmetry": 0.49, "isotope": "45Sc", "quadrupole_coupling_size_MHz": 3.39, "highest_NQR_line_MHz": 0.708}, "Ga": {"Vzz_1e21_V_per_m2": 4.72, "asymmetry": 0.07, "Vzz_axis": "towards a neighbouring Ga", "isotope": "69Ga", "quadrupole_coupling_size_MHz": 19.5, "highest_NQR_line_MHz": 9.77}, "Te": {"Vzz_1e21_V_per_m2": -3.63, "asymmetry": 0.45}}}, "structure": {"cell": {"a": 14.457, "b": 7.448, "c": 7.428}, "sites": [["Sc", "4a", 0, 0, 0], ["Sc", "16g", 0.125, 0.1662, 0.3316], ["Ga", "8f", 0, 0.1275, 0.6257], ["Te", "8d", 0.2058, 0, 0]], "relaxed_in": "r²SCAN", "starting_structure": "a calculated one from the Alexandria database"}, "ground_state": {"method": "r²SCAN", "program": "dft", "energy_above_hull_meV_per_atom": 0, "magnetic_order": "ferromagnetic"}, "notes_on_the_results": {"notes": ["Among the atoms of Ga, Vzz lies along 2 different directions.", "By Löwdin's projections, Ga's p orbital along the axis of Vzz holds 0.83 electrons, and the two across it 1.05 each on average. These counts move charge from anions to cations, so they compare only between sites with like neighbours, and to about 0.03 electron. In our tests such counts followed large changes of a gradient, but not always those of about 10%.", "At Sc1, Sc2 and Te, a coarser mesh of k-points may change the gradient by up to a quarter, or by 0.04 × 10²¹ V/m² where it is small.", "The remaining notes are on the crystal's structure and ground state.", "DFT often gives a metal weak moments that the real one lacks, so this one's may not be real."]}, "run_times": {"this_property": ["r²SCAN single point with electric field gradients, 2 runs (18 atoms, spin-polarised): 2.0 min (256 k-points) and 2.2 min (432 k-points) on 16 vCPUs (AMD EPYC).", "r²SCAN single point (18 atoms, 256 k-points, spin-polarised): 1.9 min on 16 vCPUs (AMD EPYC).", "Together these used 98 vCPU-minutes."]}}